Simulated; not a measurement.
{"formula": "Y3Mg2RhIr2In", "space_group": "Amm2", "property": "optical response and colour of a metal", "method": {"name": "r²SCAN", "program": "dft", "known_error": "In our tests on 21 metals, its reflectance near 633 nm missed the measured one by 4 percentage points in the median, but by 19 to 28 in copper, TiN and AuAl₂, and in an earlier test by 38 in VN."}, "notes": ["The spectrum is that of independent particles, without local fields or spin–orbit coupling. The free electrons' damping isn't calculated, but taken as 0.1 eV. The transitions between bands are smeared by 0.1 eV, and their lifetimes, which would smooth peaks and dips, are left out.", "A reflectance is a flat surface's at normal incidence, and the colour is that of its mirror reflection in daylight. They and ε are means over polarisations. The film is free-standing and has that mean ε, and the sunlight is AM1.5G. The sphere is far smaller than the wavelength, and a value for a range is a mean over photon energy.", "The lowest plasmon is taken as the first energy at which ε₁ rises through zero with an ε₂ under 2, or under 5 if that zero is sharp. The strongest peak of energy loss can lie far higher. Over 8 eV ε₁ often grazes zero, so the plasmon can be many eV wide, and another zero could have counted. Its energy hasn't been tested against measurement."], "values": {"unscreened_plasma_energy_of_free_electrons_eV": 3.27, "least_unscreened_plasma_energy_over_polarisations_eV": 2.9, "polarisation_of_plasmon_and_onset": "along a", "lowest_plasmon_eV": 13.36, "interband_onset_eV": null, "reflectance_percent": {"450 nm": 55, "550 nm": 54, "633 nm": 55, "650 nm": 56}, "permittivity_at_633_nm": {"ε1": -2.2, "ε2": 19}, "interband_ε2": {"0.5 eV": 67, "0.75 eV": 44, "1 eV": 35, "1.25 eV": 32, "1.5 eV": 30, "2 eV": 19, "3 eV": 14, "5 eV": 6.3}, "plasmonic_quality_−ε1/ε2_at_633_nm": 0.12, "colour_CIELAB": {"L*": 79, "a*": 0, "b*": -1, "C*": 1}, "sunlight_absorbed_by_an_opaque_piece_percent": 40, "daylight_through_a_10_nm_film_percent": 23, "width_of_hyperbolic_range_eV": 0.0, "absorption_of_a_small_sphere_in_water_um2_per_um3": {"400 to 700 nm": 16, "700 to 1350 nm": 4.8}, "mean_interband_ε2_from_800_to_2500_nm": 39}, "structure": {"cell": {"a": 3.998, "b": 12.688, "c": 7.356}, "sites": [["Y", "2a", 0, 0, 0], ["Y", "4d", 0, 0.2049, 0.3776], ["Mg", "4e", 0.5, 0.1231, 0.7096], ["Rh", "2a", 0, 0, 0.5874], ["Ir", "4e", 0.5, 0.1683, 0.0824], ["In", "2b", 0.5, 0, 0.3387]], "relaxed_in": "r²SCAN", "starting_structure": "a calculated one from the Open Quantum Materials Database"}, "ground_state": {"method": "r²SCAN", "program": "dft", "energy_above_hull_meV_per_atom": 24, "magnetic_order": "none"}, "notes_on_the_results": {"notes": ["The free electrons' plasma energy is 3.27 eV (3.8 along a, 2.9 along b and 3.1 along c). The plasmon is given for light polarised along a, where the crystal conducts best. That polarisation's ε₁ first rises through zero at 1.12 eV, but with an ε₂ of 19 that is too damped to count as a plasmon. The lowest zero that is sharp, or has little loss, is the plasmon at 13.36 eV.", "For light polarised along a, the ε₂ of the transitions between bands is already over 1 at 0.3 eV, the lowest energy that is looked at, so no onset is given. A clear window, in which it stays under 1 just above the plasmon, is looked for only where the plasmon lies under 5 eV.", "At 633 nm, depending on the polarisation, it reflects 56% along a, 52% along b and 57% along c, a contrast of 5 points.", "The absorption of a small sphere of it in water has no strong, clear peak between 0.5 and 5 eV, but rises to 85 μm² per μm³ by 5 eV. The sphere's plasmon needs ε₁ near −3.5 and a small ε₂.", "From 1.12 eV to 1.56 eV, ε₁ is negative for one polarisation and positive for another, and that is the widest of several such stretches. But to count as hyperbolic it has to be larger in size than ε₂ in both, and no such range is 0.05 eV wide. Within that stretch it comes nearest at 1.44 eV, where ε is 8.3 + 33i along a, −7.2 + 33i along b and −8.2 + 32i along c."]}, "run_times": {"this_property": ["r²SCAN single point with independent-particle optics (9 atoms, 324 k-points, 145 bands, k·p interpolation between the k-points): 2.0 min on 4 vCPUs (AMD EPYC)."]}}